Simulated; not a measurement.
{"formula": "CaGa2P2", "space_group": "P6_3/mmc", "property": "point defect", "of": {"defect": "Si on P's site"}, "method": {"name": "HSE06 supercell at one k-point, with the atoms held where r²SCAN left them after a search in PBEsol, and corrected for its size", "program": "VASP 6.6.1, with our DFT code for the band gap and the permittivities, and pydefect 0.10.1 for the correction", "known_error": "Only two deep acceptors' levels were checked, which were 0.06 and 0.13 eV deeper than measured."}, "notes": ["Charges from +1 to −1 were calculated, in a supercell of 70 atoms whose images lie 10.2 Å apart. There, at one mean-value k-point, away from Γ, VASP relaxed eight defect structures with PBEsol, and then, with r²SCAN, the best at each charge that the defect held. A relaxation stops, often at its first step in the second functional, once it is predicted to gain under 4 meV more in the first or 8 meV in the second, and that gain is counted. One that runs out of steps may have up to 50 meV left. The size correction (after Kumagai and Oba) uses a static permittivity of 15.1 to 18.1 by axis.", "Only the nearest neighbours are listed, so longer bonds may be left out.", "A shallow level's depth isn't the hybrid's own, since the model takes its mass and permittivity from the study in r²SCAN."], "caution": "The crystal's structure or ground state is in some doubt; see the notes after the results.", "structure": {"cell": {"a": 3.84, "c": 16.398}, "sites": [["Ca", "2a", 0, 0, 0], ["Ga", "4f", "1/3", "2/3", 0.1754], ["P", "4f", "1/3", "2/3", 0.6155]], "relaxed_in": "r²SCAN", "starting_structure": "a calculated one from the Materials Project"}, "values": {"host_band_gap_eV": 0.76, "stable_charges": [0, -1], "transition_levels": [{"charges": "0/-1", "above_valence_band_eV": 0.01, "below_conduction_band_eV": 0.75, "kind": "shallow acceptor"}]}, "ground_state": {"method": "r²SCAN", "program": "our DFT code", "energy_above_hull_meV_per_atom": 0, "magnetic_order": "none"}, "notes_on_the_results": {"notes": ["VASP then ran HSE06 on two of the defect's structures and on the perfect cell, with the atoms held. Those are the states that were stable in r²SCAN or might become so, and the hybrid hasn't tested any other charge. The valence-band top is the perfect cell's highest level, moved by r²SCAN's step from its k-point to the true top, and the gap of 0.8 eV is HSE06's by our DFT code.", "As the Fermi level rises through the gap, the defect's charge goes from 0 to −1. (0/−1) is shallow: no deeper state of its hole was found, and a hydrogen-like model with a calculated band mass of 0.2 free-electron masses binds it by roughly 0.01 eV. No positive state was found to be stable in the gap.", "Counting from the valence-band top, the study from r²SCAN's energies, in the same gap, has (0/−1) shallow, about 0.01 eV from the valence-band top by a hydrogen-like model.", "At a charge of −1, it has 3 Ga at 2.41 Å and 3 Ca at 2.90 Å, where P had 3 Ga at 2.43 Å and 3 Ca at 2.92 Å.", "The remaining notes are on the crystal's structure and ground state.", "In r²SCAN, a gap as narrow as this crystal's is often half the real one, or less."]}, "run_times": {"this_property": ["Our DFT code, r²SCAN single point (10 atoms, 72 k-points): 7 s on 4 vCPUs (Intel Xeon Platinum 8488C).", "Our DFT code, HSE06 single point with band energies (10 atoms, 98 k-points, bands at 1 k-point): 38 s on 16 vCPUs (Intel Xeon).", "Our DFT code, r²SCAN single point with band energies (10 atoms, 128 k-points, bands at 4 k-points): 11 s on 4 vCPUs (Intel Xeon Platinum 8259CL).", "Our DFT code, r²SCAN DFPT Γ-point phonons, permittivity and Born charges with their ground state (10 atoms, 128 k-points, 784-point k-mesh for the density and further k-points of its own for the field's response): 45 s on 16 vCPUs (AMD EPYC).", "pydefect, finite-size charge corrections, 9 runs: 2 s each on 4 vCPUs (AMD EPYC), summing to 18 s.", "Its runs, timed or not, include those on the perfect crystal, and the semilocal search for the defect's structures."]}}